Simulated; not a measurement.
{"formula": "HfRuIrGa", "space_group": "F-43m", "property": "optical response and colour of a metal", "method": {"name": "r²SCAN", "program": "dft", "known_error": "In our tests on 21 metals, its reflectance near 633 nm missed the measured one by 4 percentage points in the median, but by 19 to 28 in copper, TiN and AuAl₂, and in an earlier test by 38 in VN."}, "notes": ["The spectrum is that of independent particles, without local fields or spin–orbit coupling. The free electrons' damping isn't calculated, but taken as 0.1 eV. The transitions between bands are smeared by 0.1 eV, and their lifetimes, which would smooth peaks and dips, are left out.", "A reflectance is a flat surface's at normal incidence, and the colour is that of its mirror reflection in daylight. They and ε are means over polarisations. The film is free-standing and has that mean ε, and the sunlight is AM1.5G. The sphere is far smaller than the wavelength, and a value for a range is a mean over photon energy. The dip is the lowest clear local minimum from 390 to 750 nm, and its place is only rough."], "caution": "Some of these results are doubtful; see the notes after them.", "structure": {"cell": {"a": 6.254}, "sites": [["Hf", "4a", 0, 0, 0], ["Ru", "4c", 0.25, 0.25, 0.25], ["Ir", "4d", 0.75, 0.75, 0.75], ["Ga", "4b", 0.5, 0.5, 0.5]], "relaxed_in": "r²SCAN", "starting_structure": "a calculated one from the Open Quantum Materials Database"}, "values": {"unscreened_plasma_energy_of_free_electrons_eV": null, "lowest_plasmon_eV": null, "interband_onset_eV": null, "reflectance_percent": {"450 nm": 41, "550 nm": 52, "633 nm": 53, "650 nm": 53}, "permittivity_at_633_nm": {"ε1": 15, "ε2": 26}, "dip_in_reflectance": {"wavelength_nm": 450, "reflectance_percent": 41}, "interband_ε2": {"0.5 eV": 14, "0.75 eV": 12, "1 eV": 16, "1.25 eV": 24, "1.5 eV": 24, "2 eV": 26, "3 eV": 13, "5 eV": 18}, "colour_CIELAB": {"L*": 77, "a*": -2, "b*": 11, "C*": 11}, "sunlight_absorbed_by_an_opaque_piece_percent": 49, "daylight_through_a_10_nm_film_percent": 19, "absorption_of_a_small_sphere_in_water_um2_per_um3": {"400 to 700 nm": 9.3, "700 to 1350 nm": 2.5}, "mean_interband_ε2_from_800_to_2500_nm": 18}, "ground_state": {"method": "r²SCAN", "program": "dft", "energy_above_hull_meV_per_atom": 0, "magnetic_order": "none"}, "notes_on_the_results": {"notes": ["In this method it is a semimetal, whose few free carriers depend on how the Fermi level is smeared. Their plasma energy comes out about 1.2 eV, which is too rough to count as a value, and the plasmon gets none either.", "Up to 8 eV, the mean ε₂ of the transitions between bands has local peaks of 26 at 2.0 eV, 22 at 3.6 eV and 20 at 5.2 eV. It is already over 1 at 0.3 eV, the lowest energy that is looked at, so no onset is given.", "Between 0.5 and 5 eV, a small sphere of it in water absorbs with its most prominent peak at 2.56 eV, where its cross-section for each volume is 13 μm² per μm³ and ε is 6.0 + 15i. By 5 eV that cross-section has risen further, to 25. The sphere's plasmon needs ε₁ near −3.5 and a small ε₂."]}, "run_times": {"this_property": ["r²SCAN single point with independent-particle optics (4 atoms, 1,024 k-points, 35 empty bands): 7.5 min on 4 vCPUs (AMD EPYC)."]}}